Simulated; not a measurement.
{"step": "the O vacancy + H₂ → 2 H on its cations", "site": "a vacancy of O", "place": "0.5 Å into the amorphous La₂O₃ from interface 1, amorphous La₂O₃ under amorphous SiO₂", "stack": "amorphous La₂O₃ on amorphous SiO₂", "series": ["the reactions of one O vacancy (at O64, a vacancy of O) in a stack of amorphous La₂O₃ on amorphous SiO₂, by the reagent", "the step the O vacancy + H₂ → 2 H on its cations, at the O vacancy of amorphous SiO₂ in a stack of amorphous La₂O₃ on amorphous SiO₂, by its depth at interface 1, amorphous La₂O₃ under amorphous SiO₂"], "model": "The clean cell has 195 atoms and is 11.0 × 11.0 Å in the plane. It repeats 13 Å of amorphous La₂O₃ and 13 Å of amorphous SiO₂, with no vacuum. The periodic stack has 13 Å of amorphous La₂O₃ and 13 Å of amorphous SiO₂, with two abrupt interfaces and no hydrogen. Both glasses were melted and quenched together, with walls to keep their cations from mixing, on the learned potential NEP89, and then annealed on the learned potential PET-MAD, while a restraint kept the layers from polarising along the normal. This one was chosen from 8 that r²SCAN relaxed, by their energies, gaps, built-in fields and odd coordinations. r²SCAN aged it by keeping whichever of 280 local disturbances lowered it, and relaxed its atoms and its period at a fixed area. It is one model of many possible local structures.", "method": "Plane-wave PAW DFT in our DFT code, with waves that fade out about a cutoff of 510 eV and end at 561, the one k-point (¼, ¼, ¼) and 0.01 eV of Gaussian smearing. A model of springs sketched routes for this step, with its possible partners and the sides from which they meet. A learned potential followed those, and proposed 4 routes. The meta-GGA r²SCAN took a single point at each one's top, and relaxed the ends of the lowest 2, with all atoms free in a fixed lattice. It ran a climbing-image nudged elastic band of five inner images on 2 of them, and the one with about the lowest top is given, with a preference for the named bonds and for low ends. The screened hybrid HSE06 then relaxed that route's ends and band again. The values in the double range-separated hybrid HISS are single points on HSE06's structures. The values in r²SCAN+rVV10 and the GGA RPBE are single points on r²SCAN's structures. The periodic images of each stage's fitted dipole are removed by this study's own model of layered dielectrics. Every functional's start, top and end were solved with a search for lower electronic states. This is one step at one site of one model, and another mechanism can be lower. The energies have no vibrations, tunnelling or temperature.", "known_errors": "Against 10 measured activation energies of H₂'s reaction with dangling bonds and of the H's loss, with zero-point terms, HSE06 was 0.35 eV off on average (16% of their size). That missed our marks, but beat predicting no change between like cases. The others' mean misses were: HISS 0.36 eV (17%), r²SCAN 0.39 eV (18%). At the Si and Ge of a channel, its barriers counted from H₂ in the gas were on average 0.33 eV too low (21%), and its energies to free an H atom 0.48 eV too high (18%). Some of the measured barriers count from H₂ dissolved in the oxide, which could move that first error by 0.1 eV (6%) either way. Those are all in Si, SiGe, SiC or SiO₂, and no other material's, passivant's or step's energy was checked. In 162 cases drawn at random, a wider search from another seed found a top over 0.1 eV lower in r²SCAN for 11, by up to 1.05 eV (65% of its barrier). In 124 cases, VASP's r²SCAN barrier on the same structures differed by 0.01 eV on average (0.9%). A site alone was relaxed once from the clean stack's structure, with no search for lower forms. ", "notes": ["The two paths differ in whether La24–O62, La8–O195, La16–O87, La1–H197 and La8–O81 change, so some of the functionals' spread may come from that."], "conventions": "The reaction energy is the end's less the start's. Each is this route's own local minimum, with the reactants or the products side by side, and their lowest form can lie well under it. Atoms keep their numbers in the clean stack, but for added ones and the site's own H, which follow those, and z runs across the layers. Each near atom is given in one periodic image, so a bond may cross the cell's edge. An IAO charge is an atom's charge in our DFT code's intrinsic atomic orbitals.", "bonds_in_HSE06": {"broken": ["H196–H197"], "formed": ["La1–H196", "La8–O195", "La16–O87", "La17–O89", "Si107–H197"]}, "barrier_eV": {"HSE06": 0.18, "HISS": 0.26, "r²SCAN": 0.13, "r²SCAN+rVV10": 0.14, "RPBE": 0.13}, "reverse_barrier_eV": {"HSE06": 1.03, "HISS": 1.25, "r²SCAN": 1.04, "r²SCAN+rVV10": 1.04, "RPBE": 0.88}, "reaction_energy_eV": {"HSE06": -0.84, "HISS": -0.99, "r²SCAN": -0.92, "r²SCAN+rVV10": -0.91, "RPBE": -0.75}, "eV over the neutral site alone and H₂ in the gas": {"start": {"HSE06": 0.48, "HISS": 0.42, "r²SCAN": 0.42, "r²SCAN+rVV10": 0.32, "RPBE": 0.82}, "top": {"HSE06": 0.66, "HISS": 0.68, "r²SCAN": 0.54, "r²SCAN+rVV10": 0.45, "RPBE": 0.95}, "end": {"HSE06": -0.36, "HISS": -0.57, "r²SCAN": -0.5, "r²SCAN+rVV10": -0.59, "RPBE": 0.07}}, "agreement_of_the_functionals": {"spread_of_the_barrier": "0.13 eV, or 72% of HSE06's barrier", "all_give_the_reaction_energy_one_sign": true}, "paths": {"HSE06": {"distance_along_it_angstrom": [0.0, 1.22, 2.57, 3.68, 4.92, 5.62, 6.87], "uncorrected_energy_eV": [0.0, 0.01, 0.18, -0.76, -0.85, -0.84, -0.84], "lengths_angstrom": {"La1–H196": [3.2, 2.8, 2.38, 2.36, 2.35, 2.34, 2.32], "La8–O195": [3.45, 3.36, 3.27, 3.28, 3.45, 3.18, 3.02], "La16–O87": [3.42, 3.43, 3.38, 3.39, 3.4, 3.08, 2.78], "La17–O89": [4.45, 4.95, 4.94, 4.92, 4.18, 3.83, 2.58], "La34–H196": [2.69, 2.52, 2.41, 2.35, 2.38, 2.37, 2.36], "Si107–H197": [2.93, 2.57, 1.81, 1.47, 1.48, 1.48, 1.48], "H196–H197": [0.75, 0.76, 0.99, 2.25, 2.53, 2.53, 2.5]}}, "r²SCAN": {"distance_along_it_angstrom": [0.0, 1.05, 2.2, 3.2, 4.07, 5.18, 6.15], "uncorrected_energy_eV": [0.0, 0.02, 0.13, -0.73, -0.86, -0.88, -0.92], "lengths_angstrom": {"La1–H196": [3.27, 2.83, 2.4, 2.37, 2.36, 2.34, 2.32], "La1–H197": [2.9, 2.57, 2.37, 2.51, 2.6, 2.61, 2.59], "La8–O81": [3.21, 3.21, 3.21, 3.19, 3.16, 3.06, 2.83], "La17–O89": [4.55, 4.81, 4.91, 4.92, 4.54, 3.52, 2.64], "La24–O62": [3.06, 3.07, 3.05, 3.02, 3.03, 3.18, 3.49], "La34–H196": [2.68, 2.52, 2.4, 2.33, 2.36, 2.37, 2.36], "Si107–H197": [2.95, 2.41, 1.81, 1.47, 1.48, 1.48, 1.48], "H196–H197": [0.75, 0.76, 0.99, 2.14, 2.52, 2.53, 2.53]}}}, "hydrogen's_vibrations_in_r²SCAN": {"moving_atoms_with_all_others_held": ["H196", "H197"], "harmonic_modes_per_cm": {"start": [357, 454, 571, 751, 858, 4202], "top": ["408i", 773, 892, 1257, 1479, 1528], "end": [683, 836, 903, 933, 1179, 2218], "H₂ in the gas": [4437]}, "zero_point_energy_to_add_eV": {"barrier": {"H": -0.078, "D": -0.055}, "top_over_H₂_in_the_gas": {"H": 0.09, "D": 0.07}, "reverse_barrier": {"H": -0.051, "D": -0.036}, "reaction_energy": {"H": -0.027, "D": -0.019}}}, "rates": {"about": "Estimates as (kT/h) exp(−barrier/kT), with any zero-point term above, and with no entropy or tunnelling. They are for atoms that already lie as at that end, so the supply of a reactant isn't in them. A barrier under 0.15 eV has none, nor has a path with no top between its ends, or an end that is held or that lies over a dip. The isotope ratio is from the harmonic partition functions of the modes above. An error of 0.1 eV is a factor of 18 at 125 °C, and of 6 at 400 °C.", "forward at 125 °C": {"log10_per_second": {"HISS": 10.6}, "rate_over_that_with_D_for_every_moving_H": 3.0}, "forward at 400 °C": {"log10_per_second": {"HISS": 11.8}, "rate_over_that_with_D_for_every_moving_H": 2.3}, "reverse at 125 °C": {"log10_per_second": {"HSE06": 0.5, "HISS": -2.3, "r²SCAN": 0.4, "r²SCAN+rVV10": 0.4, "RPBE": 2.4}, "spread_in_decades": 4.7, "rate_over_that_with_D_for_every_moving_H": 1.8}, "reverse at 400 °C": {"log10_per_second": {"HSE06": 5.8, "HISS": 4.2, "r²SCAN": 5.7, "r²SCAN+rVV10": 5.7, "RPBE": 6.9}, "spread_in_decades": 2.7, "rate_over_that_with_D_for_every_moving_H": 1.6}}, "electrons_in_HSE06": {"gap of amorphous La₂O₃, eV": 4.72, "start": {"iao_charges": {"H196": 0.0, "H197": 0.07, "Si107": 1.01, "La1": 0.97, "La34": 1.13}, "localised orbitals over the valence edge of amorphous La₂O₃": [{"eV": 1.11, "spin": "both", "filling": 1.0, "largest_shares": {"Si107": 0.51, "O185": 0.1, "La1": 0.09}}]}, "top": {"iao_charges": {"H196": -0.15, "H197": 0.0, "Si107": 1.24, "La1": 0.95, "La34": 1.12}, "localised orbitals over the valence edge of amorphous La₂O₃": [{"eV": 1.11, "spin": "both", "filling": 1.0, "largest_shares": {"H196": 0.23, "Si107": 0.23, "H197": 0.17, "O185": 0.07}}]}, "end": {"iao_charges": {"H196": -0.28, "H197": -0.21, "Si107": 1.61, "La1": 1.01, "La34": 1.1}, "localised orbitals over the valence edge of amorphous La₂O₃": [{"eV": 0.45, "spin": "both", "filling": 1.0, "largest_shares": {"H196": 0.51, "O45": 0.1}}]}}, "ends_in_HSE06": {"start": [{"atom": "H196", "bonds_angstrom": {"H197": 0.753, "La36": 2.602, "La34": 2.688}, "bond_angles_degrees": [83.3, 115.6, 134.2]}, {"atom": "H197", "bonds_angstrom": {"H196": 0.753}}, {"atom": "Si107", "bonds_angstrom": {"O38": 1.685, "O185": 1.691, "O180": 1.701, "La1": 3.345}, "bond_angles_degrees": [93.3, 96.5, 99.5, 110.1, 119.3, 135.5]}, {"atom": "La1", "bonds_angstrom": {"O126": 2.204, "O167": 2.31, "O70": 2.374, "O157": 2.589, "O84": 2.831, "Si107": 3.345}}, {"atom": "La34", "bonds_angstrom": {"O89": 2.213, "O190": 2.401, "O62": 2.451, "O63": 2.558, "O45": 2.604, "H196": 2.688, "O126": 2.859}}], "end": [{"atom": "H196", "bonds_angstrom": {"La1": 2.325, "La34": 2.365, "La36": 2.524}, "bond_angles_degrees": [90.8, 109.6, 115.9]}, {"atom": "H197", "bonds_angstrom": {"Si107": 1.475, "La1": 2.566}, "bond_angles_degrees": [135.6]}, {"atom": "Si107", "bonds_angstrom": {"H197": 1.475, "O38": 1.601, "O180": 1.625, "O185": 1.626}, "bond_angles_degrees": [103.6, 105.6, 108.2, 110.1, 112.6, 116.6]}, {"atom": "La1", "bonds_angstrom": {"O70": 2.264, "O126": 2.275, "H196": 2.325, "O167": 2.377, "H197": 2.566, "O157": 2.62, "O84": 2.915}}, {"atom": "La34", "bonds_angstrom": {"H196": 2.365, "O190": 2.38, "O89": 2.381, "O63": 2.519, "O62": 2.543, "O45": 2.615, "O126": 2.625}}]}, "near_atoms_in_HSE06_angstrom": {"start": {"H197": [-0.42, -1.43, 0.69], "H196": [-1.05, -1.51, 0.27], "Si107": [0.48, 1.36, 0.81], "O38": [-1.02, 1.11, 1.54], "La1": [1.87, -1.1, -0.97], "La34": [-1.97, -0.37, -1.98], "O157": [1.29, -2.38, 1.2], "O126": [0.72, -0.81, -2.83], "Si102": [-2.36, 0.22, 1.75], "O185": [1.69, 1.46, 1.98], "O63": [-2.98, -0.32, 0.37], "O180": [0.19, 3.02, 0.56], "O190": [-1.79, 2.02, -1.96], "O46": [-1.97, -1.06, 2.68], "O45": [-1.34, -2.88, -1.7], "La36": [-0.2, -3.96, 0.03], "O70": [1.6, -3.38, -1.58], "Si120": [2.73, -2.26, 1.9], "Si101": [2.31, 0.57, 3.18], "O167": [3.97, -0.17, -1.25], "O166": [2.13, 3.43, -1.2], "Si94": [0.94, 4.14, -0.37], "O136": [1.09, 0.23, 4.19], "O84": [3.77, -2.43, 0.66], "Si124": [-2.19, -2.62, 3.0], "O89": [-1.65, -0.52, -4.16], "O60": [-0.89, -3.63, 2.67], "La25": [4.11, 2.18, -0.47], "O62": [-4.3, -1.13, -2.16], "La17": [-1.2, 3.84, -3.43], "La8": [-2.93, 2.68, -7.22], "O195": [-4.38, -0.39, -7.84], "O87": [-1.36, -1.56, -9.4], "La16": [-4.5, -2.59, -8.48]}, "top, those over 0.1 Å from the start": {"H197": [0.0, 0.0, 0.0], "H196": [-0.39, -0.88, -0.22], "Si107": [0.39, 1.48, 0.97], "O38": [-1.09, 1.24, 1.67], "O126": [0.72, -0.64, -2.8], "O45": [-1.45, -2.85, -1.72], "La36": [-0.24, -3.82, 0.01], "O70": [1.5, -3.28, -1.59], "O89": [-1.55, -0.97, -4.14], "La8": [-2.98, 2.59, -7.18], "O195": [-4.25, -0.36, -7.83]}, "end, those over 0.1 Å from the start": {"H197": [0.8, 1.06, -0.3], "H196": [-0.32, -1.17, -0.28], "Si107": [0.45, 1.65, 1.0], "La1": [1.85, -1.14, -1.1], "La34": [-1.81, -0.38, -1.94], "O157": [1.37, -2.31, 1.19], "O126": [0.56, -0.83, -2.95], "O185": [1.77, 1.39, 1.91], "O180": [0.22, 3.25, 0.8], "O190": [-1.56, 1.93, -1.41], "O45": [-1.35, -2.95, -1.88], "La36": [-0.22, -3.68, 0.0], "O70": [1.66, -3.33, -1.65], "O166": [2.09, 3.43, -1.08], "Si94": [0.9, 4.25, -0.36], "O89": [-1.66, 0.74, -4.03], "O62": [-4.25, -1.03, -2.27], "La17": [-1.32, 3.2, -3.35], "O195": [-4.14, -0.14, -7.71], "O87": [-1.72, -1.66, -9.33], "La16": [-4.24, -2.41, -8.43]}}, "other_routes_in_r²SCAN": ["Its top lies 0.05 eV under the given one's, and in it Si107–H197 also forms."], "run_times": ["r²SCAN relaxation in our DFT code (195 atoms): 94 s on 16 vCPUs (AMD EPYC).", "r²SCAN single point with a search for lower states in our DFT code, 5 runs (194 to 196 atoms): 114 to 767 s each on 16 vCPUs (AMD EPYC, AMD EPYC 9755, Intel Xeon).", "sketches of the reaction's routes from a model of springs: 3 s on 2 vCPUs (Intel Xeon).", "searches for saddles and their ends with a learned potential, and not DFT (196 atoms): 75 s on one shared H100.", "r²SCAN single point in our DFT code, 4 runs (196 atoms): 35 to 54 s each on 16 vCPUs (AMD EPYC).", "r²SCAN relaxation of a reaction's end in our DFT code, 5 runs (194 to 196 atoms): 129 to 511 s each on 16 vCPUs (AMD EPYC, Intel Xeon).", "r²SCAN elastic band in our DFT code, 2 runs (196 atoms): 823 to 1,084 s each on 16 vCPUs (AMD EPYC).", "HSE06 relaxation in our DFT code (195 atoms): 438 s on 16 vCPUs (AMD EPYC).", "HSE06 single point with a search for lower states in our DFT code (195 atoms): 28 s on one H200.", "HSE06 relaxation of a reaction's end in our DFT code, 2 runs (196 atoms): 548 to 727 s each on 16 vCPUs (Intel Xeon, Intel Xeon 6975P-C).", "HSE06 elastic band in our DFT code (196 atoms): 4,793 s on 32 vCPUs (Intel Xeon).", "HSE06 single point with a search for lower states in our DFT code, 4 runs (194 to 196 atoms): 30 to 32 s each on one H100.", "HSE06 relaxation of a reaction's end in our DFT code (194 atoms): 23 s on one H100.", "HISS single point with a search for lower states in our DFT code, 4 runs (194 to 196 atoms): 45 to 46 s each on one H100.", "HISS single point with a search for lower states in our DFT code (195 atoms): 43 s on one H200.", "RPBE single point with a search for lower states in our DFT code, 5 runs (194 to 196 atoms): 100 to 447 s each on 16 vCPUs (AMD EPYC, AMD EPYC 9R45, Intel Xeon, Intel Xeon 6975P-C).", "r²SCAN+rVV10 single point with a search for lower states in our DFT code, 5 runs (194 to 196 atoms): 275 to 751 s each on 16 vCPUs (AMD EPYC 9755, Intel Xeon).", "r²SCAN displacements of hydrogen in our DFT code, 3 runs (196 atoms): 584 to 853 s each on 16 vCPUs (Intel Xeon, Intel Xeon Platinum 8488C)."]}